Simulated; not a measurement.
{"formula": "Sr3YCrO6", "space_group": "R-3c", "property": "magnetic ground state among collinear orders", "method": {"name": "r²SCAN+U (U = 1 eV on Cr)", "program": "dft", "known_error": "On oxides and halides with a U in our tests, it told rightly whether a magnet has a net moment or is an antiferromagnet in 158 of 184, missed measured ordered moments by 0.3 μB on average, and gave an order to 10 of 11 that really have none. Its competing phases and elements may have used one too. Put on one zero, their energies agreed within 0.13 meV per atom in nine of ten, but about one magnetic run in fifty ended in another state."}, "notes": ["The moments are spins alone, and a site's is that within a sphere whose radius is about 0.4 of its atom's shortest bond.", "In our tests on oxides, the gap in r²SCAN with a U missed measured ones by 0.5 eV on average, and was about as often too wide as too narrow."], "caution": "Some of these results are doubtful; see the notes after them.", "values": {"magnetic_order": "antiferromagnetic", "kind_of_order_is_decided_in_this_method": true, "net_moment_μB_per_formula_unit": 0.0, "site_moments_μB": {"Cr": [2.42, -2.42]}, "list_of_orders": [{"order": "the ground state's order (spins opposed in all of the Cr–Cr pairs at 5.65 Å, all at 5.94 Å and none at 6.78 Å)", "energy_meV_per_magnetic_atom": -4.5}, {"order": "spins opposed in all of the Cr–Cr pairs at 5.65 Å, 1/3 at 5.94 Å and 2/3 at 6.78 Å", "energy_meV_per_magnetic_atom": -4.2}, {"order": "spins opposed in half of the Cr–Cr pairs at 5.65 Å, half at 5.94 Å and all at 6.78 Å", "energy_meV_per_magnetic_atom": -2.6}, {"order": "spins opposed in half of the Cr–Cr pairs at 5.65 Å, half at 5.94 Å and 1/3 at 6.78 Å", "energy_meV_per_magnetic_atom": -2.4}, {"order": "parallel spins", "energy_meV_per_magnetic_atom": 0}]}, "structure": {"cell": {"a": 9.762, "c": 11.304}, "sites": [["Sr", "18e", 0.3664, 0, 0.25], ["Y", "6a", 0, 0, 0.25], ["Cr", "6b", 0, 0, 0], ["O", "36f", 0.021, 0.1746, 0.3906]], "relaxed_in": "r²SCAN+U (U = 1 eV on Cr)", "starting_structure": "a guess, made by putting other elements into a known structure and scaling its cell"}, "ground_state": {"method": "r²SCAN+U", "program": "dft", "energy_above_hull_meV_per_atom": 0}, "notes_on_the_results": {"notes": ["By their coarse meshes of k-points, the list's energies can be several meV off.", "Spins are opposed in all of the Cr–Cr pairs at 5.65 Å and in all at 5.94 Å. The spins form alternating (101) layers, 3.4 Å apart.", "This is the lowest state found from seven collinear starts. The list's distances and energies, per Cr, are from rougher runs with fewer k-points, on the structure relaxed from parallel spins. With the full k-points, and relaxed only where that promised a gain, this state lies 4.5 meV per Cr below parallel spins. Relaxing this order promised next to no gain, so its structure is the one to which the parallel start relaxed. The list leaves out further states, from −0.9 up."]}}